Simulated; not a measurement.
{"formula": "Na4TlRh3O8", "space_group": "R-3m", "property": "effective masses", "method": {"name": "r²SCAN without spin–orbit coupling or phonons, as the bare bands' conductivity masses, averaged over each edge's carriers at 300 K", "program": "The DFT code and BoltzTraP2 26.3.1", "known_error": "We have no test on the edges of a gap that may lie between d levels, whose masses depend strongly on the functional."}, "notes": ["A carrier's mass is the harmonic mean over directions.", "The distance to the next band is the least at one k-point, among the states within 0.1 eV of the edge.", "The calculated cell is nearly 4 copies of a smaller one. That folds the bands, so the next band can be the same one, brought from another wavevector.", "The remaining notes are on the crystal's structure and ground state.", "In our tests on compounds of Rh, Ir, Pd, Pt or Au with oxygen or a halogen, the gap in r²SCAN was typically 30 to 50% narrower than HSE06's, which may itself be too wide."], "caution": "Some of these results are doubtful; see the notes after them.", "structure": {"cell": {"a": 6.369, "c": 15.605}, "sites": [["Na", "3a", 0, 0, 0], ["Na", "9e", 0.5, 0, 0], ["Tl", "3b", 0, 0, 0.5], ["Rh", "9d", 0.5, 0, 0.5], ["O", "6c", 0, 0, 0.2318], ["O", "18h", 0.1541, 0.8459, 0.097]], "relaxed_in": "r²SCAN", "starting_structure": "a calculated one from the Alexandria database"}, "values": {"electron_mass_mₑ": 1.4, "electron_masses_by_direction_mₑ": {"in the ab plane": 1.5, "along c": 1.2}, "electron_density_of_states_mass_mₑ": 2.9, "effective_density_of_conduction_states_at_300_K_per_cm3": 1.3e+20, "distance_to_the_next_conduction_band_eV": 0.11, "hole_mass_mₑ": 2.4, "hole_masses_by_direction_mₑ": {"in the ab plane": 1.9, "along c": 6.0}, "hole_density_of_states_mass_mₑ": 5.3, "effective_density_of_valence_states_at_300_K_per_cm3": 3.1e+20, "distance_to_the_next_valence_band_eV": 0.15}, "ground_state": {"method": "r²SCAN", "program": "dft", "energy_above_hull_meV_per_atom": 25, "magnetic_order": "none"}, "notes_on_the_results": {"notes": ["The gap of these bands, 1.63 eV, is well under HSE06's with spin–orbit coupling, 2.94, but HSE06 can overstate the gaps of such compounds, so either may be the nearer."]}, "run_times": {"this_property": ["r²SCAN single point with band energies (16 atoms, 4×4×4 k-mesh, bands at 44 k-points): 28 s on 4 vCPUs (Intel Xeon).", "r²SCAN single point with band energies, 4 runs (16 atoms, 4×4×4 k-mesh): from 12 s (bands at 261 k-points) to 18 s (bands at 320 k-points) on 16 vCPUs (AMD EPYC), summing to 57 s.", "BoltzTraP2, band interpolation and Boltzmann transport (16 atoms, 6 bands, 489 irreducible k-points): 7 s on 4 vCPUs (AMD EPYC).", "Together these used 18 vCPU-minutes."]}}